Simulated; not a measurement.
{"formula": "V4Ru5Pd", "space_group": "P4/mmm", "property": "relaxed structure and formation energy", "method": {"name": "r²SCAN", "program": "dft", "known_error": "On magnetic metals in our tests, it missed measured formation enthalpies by 0.08 eV per atom and volumes by 2% on average. Its competing phases and elements may have used any of our builds. Put on one zero, their energies agreed within 0.13 meV per atom in nine of ten, but about one magnetic run in fifty ended in another state."}, "notes": ["A learned potential took the relaxation's first steps, and DFT finished it. No distortion of lower symmetry was looked for, except any that an order of spins or orbitals brings, so the crystal may be unstable against one.", "The hull is built from a list of measured and predicted phases of these elements, in the same method. Most of those were relaxed by a learned potential and then loosely by DFT, which in a few left the potential's cell as it was.", "In our tests the cohesive energies of 22 transition metals missed by 0.4 eV per atom on average, and a compound carries its elements' errors in proportion.", "The states at the Fermi level are averaged over about 0.1 eV.", "A label such as V1 counts that element's sites, in the structure's order.", "The formation energy is relative to bcc V, hcp Ru and fcc Pd (ferromagnetic in r²SCAN, unlike the real metal; the moments lower that metal by about 10 meV per Pd atom).", "Our list of phases has no other structure of this formula, so none was compared."], "caution": "Some of these results are doubtful; see the notes after them.", "structure": {"cell": {"a": 2.989, "c": 15.305}, "sites": [["V", "2g", 0, 0, 0.0993], ["V", "2g", 0, 0, 0.2997], ["Ru", "1c", 0.5, 0.5, 0], ["Ru", "2h", 0.5, 0.5, 0.1946], ["Ru", "2h", 0.5, 0.5, 0.3792], ["Pd", "1b", 0, 0, 0.5]], "relaxed_in": "r²SCAN", "before_relaxation": {"source": "a calculated one from the Alexandria database", "space_group": "P4/mmm", "cell": {"a": 3.003, "c": 15.526}, "sites": [["V", "2g", 0, 0, 0.099], ["V", "2g", 0, 0, 0.2979], ["Ru", "1c", 0.5, 0.5, 0], ["Ru", "2h", 0.5, 0.5, 0.1937], ["Ru", "2h", 0.5, 0.5, 0.3782], ["Pd", "1b", 0, 0, 0.5]]}}, "values": {"formation_energy_eV_per_atom": -0.236, "energy_above_hull_meV_per_atom": 67, "cohesive_energy_eV_per_atom": 5.66, "band_gap_eV": 0.0, "states_at_fermi_level_per_eV_per_atom": 0.81, "unenhanced_sommerfeld_coefficient_mJ_per_K2_per_mol_of_atoms": 1.9, "density_g_per_cm3": 9.9, "volume_Å3_per_atom": 13.68, "magnetic_order": "ferromagnetic", "kind_of_order_is_decided_in_this_method": false, "net_moment_μB_per_formula_unit": 0.97, "dimensions_of_bonding": 3, "is_polar": false, "nearest_neighbours_Å": {"V–Ru": 2.44, "Ru–Pd": 2.81}, "neighbours": {"V1": "8 Ru (4 at 2.57 and 4 at 2.60 Å) and 6 V (4 at 2.99, 1 at 3.04 and 1 at 3.07 Å)", "V2": "8 Ru (4 at 2.44 and 4 at 2.66 Å), 5 V (4 at 2.99 and 1 at 3.07 Å) and 1 Pd at 3.07 Å", "Ru1": "8 V at 2.60 Å and 6 Ru (2 at 2.98 and 4 at 2.99 Å)", "Ru2": "8 V (4 at 2.57 and 4 at 2.66 Å) and 6 Ru (1 at 2.82, 1 at 2.98 and 4 at 2.99 Å)", "Ru3": "4 V at 2.44 Å, 4 Pd at 2.81 Å and 5 Ru (1 at 2.82 and 4 at 2.99 Å)", "Pd": "8 Ru at 2.81 Å, 4 Pd at 2.99 Å and 2 V at 3.07 Å"}, "lowest_mixture_of_other_formulas": [{"formula": "V3Ru5", "space_group": "Pbam", "share_of_atoms": 0.725, "formation_energy_eV_per_atom": -0.29, "structure_is_by_analogy": true}, {"formula": "VPd2", "space_group": "Immm", "share_of_atoms": 0.15, "formation_energy_eV_per_atom": -0.314, "structure_is_from": "the Materials Project"}, {"formula": "V5Ru3", "space_group": "Cmmm", "share_of_atoms": 0.125, "formation_energy_eV_per_atom": -0.367, "structure_is_from": "Alexandria"}], "energy_above_that_mixture_meV_per_atom": 67}, "notes_on_the_results": {"notes": ["The magnetic order is undecided, since the lowest states are too close to rank with confidence. DFT often gives a metal weak moments that the real one lacks, so this one's may not be real."]}, "run_times": {"relaxation_and_ground_state": ["The learned potential PET-OMat, first guess at the structure, which DFT may not use (10 atoms): 9 s on 4 vCPUs (AMD EPYC).", "r²SCAN single point, 4 runs (10 atoms): from 20 s (288 k-points, light settings) to 62 s (288 k-points, spin-polarised, light settings) on 4 vCPUs (Intel Xeon), summing to 2.4 min.", "r²SCAN single point, 6 runs (spin-polarised): from 8 s (20 atoms, 144 k-points, light settings) to 1.9 min (20 atoms, 338 k-points) on 16 vCPUs, summing to 3.3 min.", "r²SCAN relaxation, 3 runs (spin-polarised): from 10 s (10 atoms, 288 k-points, 5 steps) to 64 s (20 atoms, 338 k-points, 4 steps) on 16 vCPUs, summing to 91 s.", "r²SCAN single point, 6 runs (20 atoms, 144 k-points, spin-polarised, light settings): 22 to 70 s each on 16 vCPUs, summing to 4.5 min.", "r²SCAN single point with band energies (10 atoms, 676 k-points, bands at 169 k-points, spin-polarised): 25 s on 16 vCPUs (AMD EPYC).", "Together these used 2.8 vCPU-hours."]}}